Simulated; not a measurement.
{"formula": "Sr2GdMoO6", "space_group": "P2_1/c", "property": "Bader charges", "method": {"name": "r²SCAN+U (U = 2.7 eV on Mo), with Bader's analysis of the density", "program": "our DFT code", "known_error": "In our tests on over 100 crystals, our DFT code's and VASP's mean charges of an element differed by 0.01 e in the median, and by about 0.3 e at most, in perchlorates, where our DFT code's match a calculation with all the electrons."}, "notes": ["Sites are numbered by element in the order of the structure's list, and are given only where an element's atoms differ by 0.05 e or more.", "A Bader charge is not an oxidation state: in a salt it's usually smaller, and in an alloy it also counts how the atoms share the space.", "Our own script averages the atoms' charges, and gives any maximum of the density on a bond between two like atoms of a non-metal or metalloid to those atoms.", "The remaining notes are on the crystal's structure and ground state.", "The gap in r²SCAN+U may be too narrow, but a U on Mo or W can also open a gap in a crystal that is really a metal.", "r²SCAN+U can choose the wrong magnetic order, or give one to a crystal that really has none."], "values": {"mean_charges_e": {"Sr": 1.62, "Gd": 2.11, "Mo": 2.67, "O": -1.33}, "charges_of_unlike_sites_e": {"O1": -1.3, "O2": -1.35, "O3": -1.35}, "mean_basin_volumes_Å3": {"Sr": 16.6, "Gd": 14.1, "Mo": 9.3, "O": 14.2}}, "structure": {"cell": {"a": 5.849, "b": 5.948, "c": 10.002, "beta": 125.39}, "sites": [["Sr", "4e", 0.2657, 0.0386, 0.7504], ["Gd", "2a", 0, 0, 0], ["Mo", "2d", 0.5, 0, 0.5], ["O", "4e", 0.1866, 0.023, 0.2744], ["O", "4e", 0.2761, 0.7022, 0.0453], ["O", "4e", 0.3518, 0.2299, 0.0508]], "relaxed_in": "r²SCAN+U (U = 2.7 eV on Mo)", "starting_structure": "a calculated one from the Materials Project"}, "ground_state": {"method": "r²SCAN+U", "program": "our DFT code", "energy_above_hull_meV_per_atom": 10, "magnetic_order": "antiferromagnetic"}, "run_times": {"this_property": ["Our DFT code, r²SCAN+U single point with Bader charges (40 atoms, 75 k-points, spin-polarised): 2.7 min on 16 vCPUs (AMD EPYC)."]}}